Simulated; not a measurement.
{"formula": "TlPu2Br6", "space_group": "P-31m", "property": "magnetic ground state among collinear orders", "method": {"name": "r²SCAN+U (U = 1 eV on Pu)", "program": "dft", "known_error": "Our tests don't give its error for the magnetic order of a compound of Np or Pu, and it can choose the wrong order, or give one to a crystal that really has none."}, "notes": ["The moments are spins alone, and a site's is that within a sphere whose radius is about 0.4 of its atom's shortest bond.", "The values with spin–orbit coupling rest on a further run, with no atom moved and the spins started along c. All the others leave it out. A small change in an actinide's spin doesn't show that the coupling matters little.", "The moments on plutonium are the spins alone, without the orbital moment, which opposes the spin and is usually as large or larger. The real moments on plutonium, and their order, may be quite different, or they may vanish. With five 5f electrons plutonium's real moment is about 1 μB at most, and with six it is zero, so a larger spin here doesn't mean a larger real moment."], "caution": "Some of these results are doubtful; see the notes after them.", "values": {"magnetic_order": "ferromagnetic", "kind_of_order_is_decided_in_this_method": false, "net_moment_μB_per_formula_unit": 11.0, "magnetisation_T": 0.36, "site_moments_μB": {"Pu": 5.21}, "with_spin_orbit": {"sizes_of_spin_moments_μB": {"Pu": 5.04}, "net_spin_moment_μB_per_formula_unit": 10.72}, "without_it_on_the_same_k_points": {"sizes_of_spin_moments_μB": {"Pu": 5.21}, "net_spin_moment_μB_per_formula_unit": 11.0}}, "structure": {"cell": {"a": 7.647, "c": 7.027}, "sites": [["Tl", "1a", 0, 0, 0], ["Pu", "2d", "1/3", "2/3", 0.5], ["Br", "6k", 0.366, 0, 0.2608]], "relaxed_in": "r²SCAN+U (U = 1 eV on Pu)", "starting_structure": "a calculated one from the Alexandria database"}, "ground_state": {"method": "r²SCAN+U", "program": "dft", "energy_above_hull_meV_per_atom": 11}, "notes_on_the_results": {"notes": ["By their coarse meshes of k-points, the list's energies can be several meV off.", "The magnetic order is undecided, since the lowest states are too close to rank with confidence. One of them has opposed spins and no net moment, and the values are for another.", "This is the lowest state found from 13 collinear starts. The list's distances and energies, per Pu, are from rougher runs with fewer k-points, on the structure relaxed from parallel spins. With the full k-points, and relaxed only where that promised a gain, the best other state lies 0.2 meV per Pu higher. The list leaves out further states, from +3.1 up.", "An order of the f orbitals strains the crystal by up to 1.6% and shifts atoms by up to 0.05 Å, which is averaged out in the structure that is given. Before that averaging, Pu has 6 Br (4 at 2.95 and 2 at 2.97 Å).", "The electrons with a U may settle in several states, and this is the lowest that a search found in this cell. The orbitals with a U have less symmetry than the starting structure, and the atoms were free to follow. An order of f orbitals can distort a crystal far more here than it really does. A run that starts from free atoms' orbitals, with high parallel spins, ends instead in a metal. That lies 32 meV per atom above the lowest state that a search of the orbitals finds, with both on a starting guess that a learned potential had relaxed and DFT hadn't."]}}